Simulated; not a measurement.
{"formula": "CsCaErCl6", "space_group": "P312", "property": "refractive index and optical absorption", "method": {"name": "r²SCAN+rVV10 by independent particles, moved to HSE06's gap, without excitons, local fields, phonons or spin–orbit coupling", "program": "our DFT code", "known_error": "We have no test with 4f electrons held in the core, and in our tests on 54 other crystals with direct gaps over 1.2 eV, it missed the refractive index measured below the gap by 3% on average."}, "notes": ["The 4f electrons of Er are held in the core, so every transition from or to them is missing, and the real crystal can absorb light below these onsets.", "The onsets rest on HSE06's gap, which is too narrow in such halides, and leave out excitons, which lower a real edge and so take back part of that error. In our tests on five, that gap lay from 1.5 eV under the measured edge of absorption to 0.3 above it.", "The remaining notes are on the crystal's structure and ground state.", "Er is calculated as trivalent, with its 4f electrons held in the core, so their moment and levels are left out. Its PAW file is pslibrary's, regenerated with an added f projector that was set by agreement with VASP.", "The gap in r²SCAN+rVV10 is usually too narrow, but the 4f levels that are left out, above all Pr's and Tb's, can really lie inside a wide gap, and make the real one narrower still."], "values": {"refractive_index_at_long_wavelengths": 1.6, "electronic_permittivity": 2.56, "refractive_index_at_589_nm": 1.62, "birefringence_at_long_wavelengths": 0.003, "birefringence_at_589_nm": 0.003, "abbe_number": 46, "onset_of_direct_absorption_at_1_per_μm_eV": 7.17, "onset_above_band_gap_eV": 0.06, "onset_of_direct_absorption_at_10_per_μm_eV": 7.28, "direct_absorption_at_589_nm_per_μm": 0, "efficiency_of_an_ideal_solar_cell_0.5_μm_thick_by_direct_absorption_percent": 0.0}, "structure": {"cell": {"a": 7.006, "c": 7.39}, "sites": [["Cs", "1a", 0, 0, 0], ["Ca", "1d", "1/3", "2/3", 0.5], ["Er", "1f", "2/3", "1/3", 0.5], ["Cl", "6l", 0.3851, 0.0121, 0.7055]], "relaxed_in": "r²SCAN+rVV10", "starting_structure": "a calculated one from the Alexandria database"}, "ground_state": {"method": "r²SCAN+rVV10", "program": "our DFT code", "energy_above_hull_meV_per_atom": 34, "magnetic_order_without_4f_moments": "none"}, "notes_on_the_results": {"notes": ["Every transition is moved up by 0.92 eV, which makes the least direct gap 7.16 eV, as in HSE06. The band gap in HSE06 is 7.11 eV, and without phonons nothing is absorbed between the two.", "The transition across r²SCAN+rVV10's least direct gap, at M, is weak: its Kane energy 2|p|²/m is 0.08 eV, as a mean over polarisations (0.06 across c and 0.14 along c). That is summed over the 2 transitions within about 0.03 eV of the lowest. The first transition at that point whose mean Kane energy is 1 eV or more lies 0.23 eV higher.", "Up to 14 eV, the mean ε₂, smoothed by 0.1 eV, has peaks of 4.9 at 7.6 eV, 2.9 at 8.6 eV and 3.8 at 10.2 eV."]}, "run_times": {"this_property": ["Our DFT code, HSE06 single point with band energies (9 atoms, 3×3×3 k-mesh, bands at 6 k-points): 1.8 min on 16 vCPUs (Intel Xeon).", "Our DFT code, r²SCAN+rVV10 single point with independent-particle optics (9 atoms, 4×4×4 k-mesh, 105 bands, k·p interpolation between the k-points): 72 s on 4 vCPUs (Intel Xeon).", "Our DFT code, r²SCAN+rVV10 single point with independent-particle optics (9 atoms, 4×4×4 k-mesh, 1 k-point for the optics, 43 empty bands): 53 s on 4 vCPUs (Intel Xeon).", "Together these used 38 vCPU-minutes."]}}